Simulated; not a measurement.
{"formula": "CaLaO2(O2)", "space_group": "Cm", "property": "Bader charges", "method": {"name": "r²SCAN, with Bader's analysis of the density", "program": "our DFT code", "known_error": "In our tests on over 100 crystals, our DFT code's and VASP's mean charges of an element differed by 0.01 e in the median, and by about 0.3 e at most, in perchlorates, where our DFT code's match a calculation with all the electrons."}, "notes": ["Sites are numbered by element in the order of the structure's list, and are given only where an element's atoms differ by 0.05 e or more.", "A Bader charge is not an oxidation state: in a salt it's usually smaller, and in an alloy it also counts how the atoms share the space.", "Our own script averages the atoms' charges, and gives any maximum of the density on a bond between two like atoms of a non-metal or metalloid to those atoms.", "The remaining notes are on the crystal's structure and ground state.", "Where the moments lie on non-metals, the gap in r²SCAN can be far narrower than a hybrid functional's.", "r²SCAN can choose the wrong magnetic order, or give one to a crystal that really has none."], "caution": "The crystal's structure or ground state is in some doubt; see the notes after the results.", "structure": {"cell": {"a": 6.742, "b": 4.083, "c": 6.808, "beta": 99.55}, "sites": [["Ca", "2a", 0, 0, 0], ["La", "2a", 0.4094, 0, 0.4106], ["O", "2a", 0.0583, 0, 0.3538], ["O", "2a", 0.3554, 0, 0.0703], ["O", "2a", 0.6541, 0, 0.7702], ["O", "2a", 0.7945, 0, 0.6524]], "relaxed_in": "r²SCAN", "starting_structure": "a calculated one from the Alexandria database"}, "values": {"mean_charges_e": {"Ca": 1.6, "La": 2.09, "O": -0.92}, "charges_of_unlike_sites_e": {"O1": -1.37, "O2": -1.4, "O3": -0.41, "O4": -0.5}, "mean_basin_volumes_Å3": {"Ca": 12.6, "La": 19.1, "O": 15.2}}, "ground_state": {"method": "r²SCAN", "program": "our DFT code", "energy_above_hull_meV_per_atom": 113, "magnetic_order": "ferromagnetic", "kind_of_order_is_decided_in_this_method": false}, "notes_on_the_results": {"notes": ["The remaining notes are on the crystal's structure and ground state.", "The magnetic order is undecided, since the lowest states are too close to rank with confidence.", "The gap depends on the order: in r²SCAN and on the same k-points, another state, with opposed spins and no net moment, has a gap that is 0.18 eV wider."]}, "run_times": {"this_property": ["Our DFT code, r²SCAN single point with Bader charges (6 atoms, 512 k-points, spin-polarised): 67 s on 4 vCPUs (AMD EPYC)."]}}